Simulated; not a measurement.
{"series": "X–F → bare X + F in a nearby bond (X is the site's own atom), at the dangling bond that H114 leaves in a stack of HfO₂/SiO₂ on Si(001), and in stacks of the same bonding, by the channel's share of Ge", "what_changes": "the channel's share of Ge", "about": "These values are gathered from the members' own records, and the series may have further members that aren't given here. A pair of members is compared in the methods that have both. The methods disagree on it if two put it in opposite orders, each by more than any stated margin, and it's otherwise too close to tell if one is within that margin. Signs are counted likewise. A percentage is null where the mean size is within the margin. Agreement between methods doesn't show that they're right.", "quantities": [{"quantity": "the barrier from the start, in eV", "methods_and_checks": ["Plane-wave PAW DFT, with waves that fade out about a cutoff of 510 eV and end at 561, the one k-point (¼, ¼, ¼) and 0.01 eV of Gaussian smearing. A learned potential proposed each route, and r²SCAN and HSE06 each relaxed its ends and its elastic band, unless a member's note says otherwise. The other hybrids are single points on HSE06's path, and the other functionals on r²SCAN's. Each member has its own lowest route, so the partner atoms can differ, as well as what the series changes. A route has a start and an end. Each is this route's own local minimum, with the reactants or the products side by side, and their lowest form can lie well under it. A site alone was relaxed once from the clean stack's structure, with no search for lower forms. Against 10 measured activation energies of H₂'s reaction with dangling bonds and of the H's loss, with zero-point terms, HSE06 was 0.35 eV off on average (16% of their size). That missed our marks, but beat predicting no change between like cases. The others' mean misses were: HISS 0.36 eV (17%), r²SCAN 0.39 eV (18%). At the Si and Ge of a channel, its barriers counted from H₂ in the gas were on average 0.33 eV too low (21%), and its energies to free an H atom 0.48 eV too high (18%). Some of the measured barriers count from H₂ dissolved in the oxide, which could move that first error by 0.1 eV (6%) either way. Those are all in Si, SiGe, SiC or SiO₂, and no other material's, passivant's or step's energy was checked."], "members": [{"member": "0%: a dangling bond on Si, backed by two Si and one O, with Si", "note": "In HSE06 and r²SCAN F290 ends on Si1 alone, and not midway in a bond.", "HSE06": 2.76, "HISS": 2.96, "r²SCAN": 2.68, "RPBE": 2.54}, {"member": "25%: a dangling bond on Si, backed by two Ge and one O, with Si₀.₇₅Ge₀.₂₅", "note": "In HSE06 and r²SCAN F290 ends on Si1 alone, and not midway in a bond.", "HSE06": 2.58, "HISS": 2.79, "r²SCAN": 2.49, "RPBE": 2.35}], "agreement": {"margin": 0.05, "all methods": {"on_each_member's_sign": {"agree": 2, "disagree": 0}, "on_each_pair's_order": {"agree": 1, "disagree": 0}}, "HISS against HSE06": {"on_each_member's_sign": {"agree": 2, "disagree": 0}, "on_each_pair's_order": {"agree": 1, "disagree": 0}, "mean_difference": 0.205, "mean_absolute_difference_as_percent_of_the_mean_size": 7.7, "mean_absolute_difference_in_changes_between_members_as_percent_of_their_mean_size": 5.6}, "r²SCAN against HSE06": {"on_each_member's_sign": {"agree": 2, "disagree": 0}, "on_each_pair's_order": {"agree": 1, "disagree": 0}, "mean_difference": -0.085, "mean_absolute_difference_as_percent_of_the_mean_size": 3.2, "mean_absolute_difference_in_changes_between_members_as_percent_of_their_mean_size": 5.6}, "RPBE against HSE06": {"on_each_member's_sign": {"agree": 2, "disagree": 0}, "on_each_pair's_order": {"agree": 1, "disagree": 0}, "mean_difference": -0.225, "mean_absolute_difference_as_percent_of_the_mean_size": 8.4, "mean_absolute_difference_in_changes_between_members_as_percent_of_their_mean_size": 5.6}}}, {"quantity": "the reverse barrier, in eV", "methods_and_checks": ["Plane-wave PAW DFT, with waves that fade out about a cutoff of 510 eV and end at 561, the one k-point (¼, ¼, ¼) and 0.01 eV of Gaussian smearing. A learned potential proposed each route, and r²SCAN and HSE06 each relaxed its ends and its elastic band, unless a member's note says otherwise. The other hybrids are single points on HSE06's path, and the other functionals on r²SCAN's. Each member has its own lowest route, so the partner atoms can differ, as well as what the series changes. A route has a start and an end. Each is this route's own local minimum, with the reactants or the products side by side, and their lowest form can lie well under it. A site alone was relaxed once from the clean stack's structure, with no search for lower forms. Against 10 measured activation energies of H₂'s reaction with dangling bonds and of the H's loss, with zero-point terms, HSE06 was 0.35 eV off on average (16% of their size). That missed our marks, but beat predicting no change between like cases. The others' mean misses were: HISS 0.36 eV (17%), r²SCAN 0.39 eV (18%). At the Si and Ge of a channel, its barriers counted from H₂ in the gas were on average 0.33 eV too low (21%), and its energies to free an H atom 0.48 eV too high (18%). Some of the measured barriers count from H₂ dissolved in the oxide, which could move that first error by 0.1 eV (6%) either way. Those are all in Si, SiGe, SiC or SiO₂, and no other material's, passivant's or step's energy was checked."], "members": [{"member": "0%: a dangling bond on Si, backed by two Si and one O, with Si", "note": "In HSE06 and r²SCAN F290 ends on Si1 alone, and not midway in a bond.", "HSE06": 0.76, "HISS": 0.8, "r²SCAN": 0.76, "RPBE": 0.48}, {"member": "25%: a dangling bond on Si, backed by two Ge and one O, with Si₀.₇₅Ge₀.₂₅", "note": "In HSE06 and r²SCAN F290 ends on Si1 alone, and not midway in a bond.", "HSE06": 0.67, "HISS": 0.74, "r²SCAN": 0.68, "RPBE": 0.39}], "agreement": {"margin": 0.05, "all methods": {"on_each_member's_sign": {"agree": 2, "disagree": 0}, "on_each_pair's_order": {"agree": 1, "disagree": 0}}, "HISS against HSE06": {"on_each_member's_sign": {"agree": 2, "disagree": 0}, "on_each_pair's_order": {"agree": 1, "disagree": 0}, "mean_difference": 0.055, "mean_absolute_difference_as_percent_of_the_mean_size": 7.7, "mean_absolute_difference_in_changes_between_members_as_percent_of_their_mean_size": 33.3}, "r²SCAN against HSE06": {"on_each_member's_sign": {"agree": 2, "disagree": 0}, "on_each_pair's_order": {"agree": 1, "disagree": 0}, "mean_difference": 0.005, "mean_absolute_difference_as_percent_of_the_mean_size": 0.7, "mean_absolute_difference_in_changes_between_members_as_percent_of_their_mean_size": 11.1}, "RPBE against HSE06": {"on_each_member's_sign": {"agree": 2, "disagree": 0}, "on_each_pair's_order": {"agree": 1, "disagree": 0}, "mean_difference": -0.28, "mean_absolute_difference_as_percent_of_the_mean_size": 39.2, "mean_absolute_difference_in_changes_between_members_as_percent_of_their_mean_size": 0.0}}}, {"quantity": "the reaction energy, in eV", "methods_and_checks": ["Plane-wave PAW DFT, with waves that fade out about a cutoff of 510 eV and end at 561, the one k-point (¼, ¼, ¼) and 0.01 eV of Gaussian smearing. A learned potential proposed each route, and r²SCAN and HSE06 each relaxed its ends and its elastic band, unless a member's note says otherwise. The other hybrids are single points on HSE06's path, and the other functionals on r²SCAN's. Each member has its own lowest route, so the partner atoms can differ, as well as what the series changes. A route has a start and an end. Each is this route's own local minimum, with the reactants or the products side by side, and their lowest form can lie well under it. A site alone was relaxed once from the clean stack's structure, with no search for lower forms. Against 10 measured activation energies of H₂'s reaction with dangling bonds and of the H's loss, with zero-point terms, HSE06 was 0.35 eV off on average (16% of their size). That missed our marks, but beat predicting no change between like cases. The others' mean misses were: HISS 0.36 eV (17%), r²SCAN 0.39 eV (18%). At the Si and Ge of a channel, its barriers counted from H₂ in the gas were on average 0.33 eV too low (21%), and its energies to free an H atom 0.48 eV too high (18%). Some of the measured barriers count from H₂ dissolved in the oxide, which could move that first error by 0.1 eV (6%) either way. Those are all in Si, SiGe, SiC or SiO₂, and no other material's, passivant's or step's energy was checked."], "members": [{"member": "0%: a dangling bond on Si, backed by two Si and one O, with Si", "note": "In HSE06 and r²SCAN F290 ends on Si1 alone, and not midway in a bond.", "HSE06": 2.0, "HISS": 2.15, "r²SCAN": 1.92, "RPBE": 2.06}, {"member": "25%: a dangling bond on Si, backed by two Ge and one O, with Si₀.₇₅Ge₀.₂₅", "note": "In HSE06 and r²SCAN F290 ends on Si1 alone, and not midway in a bond.", "HSE06": 1.9, "HISS": 2.04, "r²SCAN": 1.82, "RPBE": 1.96}], "agreement": {"margin": 0.05, "all methods": {"on_each_member's_sign": {"agree": 2, "disagree": 0}, "on_each_pair's_order": {"agree": 1, "disagree": 0}}, "HISS against HSE06": {"on_each_member's_sign": {"agree": 2, "disagree": 0}, "on_each_pair's_order": {"agree": 1, "disagree": 0}, "mean_difference": 0.145, "mean_absolute_difference_as_percent_of_the_mean_size": 7.4, "mean_absolute_difference_in_changes_between_members_as_percent_of_their_mean_size": 10.0}, "r²SCAN against HSE06": {"on_each_member's_sign": {"agree": 2, "disagree": 0}, "on_each_pair's_order": {"agree": 1, "disagree": 0}, "mean_difference": -0.08, "mean_absolute_difference_as_percent_of_the_mean_size": 4.1, "mean_absolute_difference_in_changes_between_members_as_percent_of_their_mean_size": 0.0}, "RPBE against HSE06": {"on_each_member's_sign": {"agree": 2, "disagree": 0}, "on_each_pair's_order": {"agree": 1, "disagree": 0}, "mean_difference": 0.06, "mean_absolute_difference_as_percent_of_the_mean_size": 3.1, "mean_absolute_difference_in_changes_between_members_as_percent_of_their_mean_size": 0.0}}}, {"quantity": "the top's height over the separated reactants, with the site neutral, any molecule in the gas and any carrier at the band edge of the material that each member names, in eV", "methods_and_checks": ["Plane-wave PAW DFT, with waves that fade out about a cutoff of 510 eV and end at 561, the one k-point (¼, ¼, ¼) and 0.01 eV of Gaussian smearing. A learned potential proposed each route, and r²SCAN and HSE06 each relaxed its ends and its elastic band, unless a member's note says otherwise. The other hybrids are single points on HSE06's path, and the other functionals on r²SCAN's. Each member has its own lowest route, so the partner atoms can differ, as well as what the series changes. A route has a start and an end. Each is this route's own local minimum, with the reactants or the products side by side, and their lowest form can lie well under it. A site alone was relaxed once from the clean stack's structure, with no search for lower forms. Against 10 measured activation energies of H₂'s reaction with dangling bonds and of the H's loss, with zero-point terms, HSE06 was 0.35 eV off on average (16% of their size). That missed our marks, but beat predicting no change between like cases. The others' mean misses were: HISS 0.36 eV (17%), r²SCAN 0.39 eV (18%). At the Si and Ge of a channel, its barriers counted from H₂ in the gas were on average 0.33 eV too low (21%), and its energies to free an H atom 0.48 eV too high (18%). Some of the measured barriers count from H₂ dissolved in the oxide, which could move that first error by 0.1 eV (6%) either way. Those are all in Si, SiGe, SiC or SiO₂, and no other material's, passivant's or step's energy was checked."], "members": [{"member": "0%: a dangling bond on Si, backed by two Si and one O, with Si", "note": "In HSE06 and r²SCAN F290 ends on Si1 alone, and not midway in a bond.", "HSE06": 2.76, "HISS": 2.95, "r²SCAN": 2.68, "RPBE": 2.54}, {"member": "25%: a dangling bond on Si, backed by two Ge and one O, with Si₀.₇₅Ge₀.₂₅", "note": "In HSE06 and r²SCAN F290 ends on Si1 alone, and not midway in a bond.", "HSE06": 2.58, "HISS": 2.79, "r²SCAN": 2.49, "RPBE": 2.35}], "agreement": {"margin": 0.05, "all methods": {"on_each_member's_sign": {"agree": 2, "disagree": 0}, "on_each_pair's_order": {"agree": 1, "disagree": 0}}, "HISS against HSE06": {"on_each_member's_sign": {"agree": 2, "disagree": 0}, "on_each_pair's_order": {"agree": 1, "disagree": 0}, "mean_difference": 0.2, "mean_absolute_difference_as_percent_of_the_mean_size": 7.5, "mean_absolute_difference_in_changes_between_members_as_percent_of_their_mean_size": 11.1}, "r²SCAN against HSE06": {"on_each_member's_sign": {"agree": 2, "disagree": 0}, "on_each_pair's_order": {"agree": 1, "disagree": 0}, "mean_difference": -0.085, "mean_absolute_difference_as_percent_of_the_mean_size": 3.2, "mean_absolute_difference_in_changes_between_members_as_percent_of_their_mean_size": 5.6}, "RPBE against HSE06": {"on_each_member's_sign": {"agree": 2, "disagree": 0}, "on_each_pair's_order": {"agree": 1, "disagree": 0}, "mean_difference": -0.225, "mean_absolute_difference_as_percent_of_the_mean_size": 8.4, "mean_absolute_difference_in_changes_between_members_as_percent_of_their_mean_size": 5.6}}}]}